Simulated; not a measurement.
{"formula": "NaLi3CrSbO6", "space_group": "C2", "property": "band gap", "method": {"name": "HSE06, without phonons or spin–orbit coupling, but for the values that name the coupling", "program": "dft", "known_error": "In our tests on 44 magnetic insulators of 3d metals, HSE06 missed the measured gap, mostly an edge of absorption, by 0.7 eV on average, and was usually too wide."}, "notes": ["Whether the gap is direct is judged in the zone of the magnetic cell, which is twice as large as the crystal's primitive cell and folds its bands.", "Excitations within a partly filled d shell can absorb light far below this gap.", "That is with the moments along c, and is only an estimate, since a magnet's band edges may be other states in the two methods.", "The remaining notes are on the crystal's structure and ground state.", "r²SCAN+U can choose the wrong magnetic order, or give one to a crystal that really has none."], "values": {"band_gap_eV": 4.75, "gap_type": "indirect", "least_direct_gap_eV": 4.81, "band_gap_with_spin_orbit_eV": 4.75, "sizes_of_the_largest_moments_within_atomic_spheres_μB": {"Cr": 2.46}}, "structure": {"cell": {"a": 5.202, "b": 8.993, "c": 5.286, "beta": 108.45}, "sites": [["Na", "2a", 0, 0, 0], ["Li", "2a", 0, 0.3503, 0], ["Li", "2a", 0, 0.6771, 0], ["Li", "2b", 0, 0.8455, 0.5], ["Cr", "2b", 0, 0.518, 0.5], ["Sb", "2b", 0, 0.1835, 0.5], ["O", "4c", 0.2081, 0.3466, 0.7257], ["O", "4c", 0.2481, 0.5295, 0.2807], ["O", "4c", 0.2452, 0.677, 0.7154]], "relaxed_in": "r²SCAN+U (U = 1 eV on Cr)", "starting_structure": "a calculated one from the Open Quantum Materials Database"}, "ground_state": {"method": "r²SCAN+U", "program": "dft", "energy_above_hull_meV_per_atom": 9, "band_gap_eV": 3.49, "band_gap_with_spin_orbit_eV": 3.5, "magnetic_order": "antiferromagnetic"}, "notes_on_the_results": {"notes": ["Spin–orbit coupling doesn't change the gap in r²SCAN+U on this structure, and so is taken not to change HSE06's."]}, "run_times": {"this_property": ["HSE06 single point with band energies (24 atoms, 24 k-points, bands at 7 k-points, spin-polarised): 89 s on 16 vCPUs (Intel Xeon)."]}}